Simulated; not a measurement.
{"formula": "LaNbRh2Bi2", "space_group": "Pmn2_1", "property": "effective masses", "method": {"name": "r²SCAN without spin–orbit coupling or phonons, as the bare bands' conductivity masses, averaged over each edge's carriers at 300 K", "program": "The DFT code and BoltzTraP2 26.3.1", "known_error": "We have no test on the edges of a gap that may lie between d levels, whose masses depend strongly on the functional."}, "notes": ["A carrier's mass is the harmonic mean over directions.", "The distance to the next band is the least at one k-point, among the states within 0.1 eV of the edge.", "Spin–orbit coupling on its heavy atoms can change the masses markedly.", "Coordinates of k are in the reciprocal axes of the conventional cell."], "caution": "Some of these results are doubtful; see the notes after them.", "values": {"electron_mass_mₑ": 0.62, "electron_masses_by_direction_mₑ": {"along b": 0.48, "along a": 0.55, "along c": 1.0}, "electron_density_of_states_mass_mₑ": 1.2, "effective_density_of_conduction_states_at_300_K_per_cm3": 3.3e+19, "conduction_bottom_at": "near k = (0, 0, 0.44)", "distance_to_the_next_conduction_band_eV": 0.0, "hole_mass_mₑ": 1.7, "hole_masses_by_direction_mₑ": {"along c": 0.82, "along a": 1.9, "along b": 14}, "hole_density_of_states_mass_mₑ": 3.1, "effective_density_of_valence_states_at_300_K_per_cm3": 1.4e+20, "valence_top_at": "Γ", "distance_to_the_next_valence_band_eV": 0.1}, "structure": {"cell": {"a": 4.607, "b": 9.353, "c": 6.61}, "sites": [["La", "2a", 0, 0.1225, 0], ["Nb", "2a", 0, 0.6157, 0.0229], ["Rh", "2a", 0, 0.3969, 0.2805], ["Rh", "2a", 0, 0.8326, 0.2287], ["Bi", "2a", 0, 0.1408, 0.4958], ["Bi", "2a", 0, 0.6195, 0.5364]], "relaxed_in": "r²SCAN", "starting_structure": "a calculated one from the Open Quantum Materials Database"}, "ground_state": {"method": "r²SCAN", "program": "dft", "energy_above_hull_meV_per_atom": 67, "magnetic_order": "none"}, "notes_on_the_results": {"notes": ["HSE06 puts the valence top near k = (0, 0.33, 0), so the holes' masses may differ from these.", "The remaining notes are on the crystal's structure and ground state.", "Spin–orbit coupling narrows the gap in r²SCAN little, if at all. In our tests on such compounds of Pb, Bi or Po, that gap was typically 20 to 30% narrower than HSE06's, which may itself be too wide."]}, "run_times": {"this_property": ["r²SCAN single point with band energies, 2 runs (12 atoms, 90 k-points): 45 s (bands at 2 k-points) and 78 s (bands at 45 k-points) on 4 vCPUs (Intel Xeon).", "r²SCAN single point with band energies, 5 runs (12 atoms, 90 k-points): from 26 s (bands at 246 k-points) to 92 s (bands at 320 k-points) on 16 vCPUs (Intel Xeon), summing to 4.1 min.", "BoltzTraP2, band interpolation and Boltzmann transport (12 atoms, 8 bands, 549 irreducible k-points): 17 s on 4 vCPUs (Intel Xeon).", "Together these used 74 vCPU-minutes."]}}